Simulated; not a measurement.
{"formula": "Ra2GdOsO6", "space_group": "Fm-3m", "property": "Mössbauer parameters", "of": {"nucleus": "189Os"}, "method": {"name": "r²SCAN", "program": "dft", "known_error": "These runs use the DFT code's usual PAW data, as the ground state did."}, "notes": ["The parameters are for atoms at rest. Velocities are for the γ ray of 36.2 keV. The coupling is eQVzz, for the ground level's tabulated quadrupole moment Q of +860 mb (Stone, IAEA, INDC(NDS)-0833, 2021).", "The hyperfine field rests on the calculated magnetic order, leaves out its orbital and dipolar parts, which can be as large, and isn't given as a value. It has hardly been tested at this nucleus, and may be several times off.", "The isomer shift is against a source of ¹⁸⁹Ir, from the density at the nucleus by a straight line that is fitted to the measured shifts of 5 sites. So few sites, none of them in an alloy, make the known error itself unsure, and three of them are complex ions, which we calculated in salts of our own choice. We haven't compared this nucleus's calculated couplings with measured ones.", "Spin–orbit coupling is left out, which can move the gradients at and beside Gd and Os. In our tests it moved some heavy elements' by next to nothing, and Bi's in Bi₂Se₃ by over half.", "The gradients are those of the magnetic state, whose order, uneven filling of the orbitals or slight distortion can give a site a gradient or an asymmetry that the structure's symmetry forbids.", "The gradient at Os depends on how its open d shell is filled, which spin–orbit coupling, left out here, can change. In our tests on four salts of Fe with nearly degenerate d orbitals, the splittings were mostly 1.6 to 3 times too large.", "The remaining notes are on the crystal's structure and ground state.", "Nearly all the compounds of Ra from which the hull is built are copies of like elements' compounds, so a missing competing phase is likelier than usual.", "The magnetic orders were compared without spin–orbit coupling, which is strong on Os, and can change which is lowest.", "r²SCAN can choose the wrong magnetic order, or give one to a crystal that really has none."], "caution": "The crystal's structure or ground state is in some doubt; see the notes after the results.", "values": {"sites": {"Os": {"isomer_shift_mm_per_s": -0.07, "quadrupole_coupling_mm_per_s": 0.21, "Vzz_1e21_V_per_m2": 0.3, "asymmetry": 0, "Vzz_axis": "along ⟨100⟩ (towards a neighbouring O)", "contact_hyperfine_field_T": null}}}, "structure": {"cell": {"a": 8.517}, "sites": [["Ra", "8c", 0.25, 0.25, 0.25], ["Gd", "4a", 0, 0, 0], ["Os", "4b", 0.5, 0.5, 0.5], ["O", "24e", 0.2678, 0, 0]], "relaxed_in": "r²SCAN", "starting_structure": "a guess, made by putting other elements into another crystal's structure, with its cell estimated from like compounds, by learned potentials and a fit to DFT's volumes"}, "ground_state": {"method": "r²SCAN", "program": "dft", "energy_above_hull_meV_per_atom": 0, "magnetic_order": "antiferromagnetic", "kind_of_order_is_decided_in_this_method": false}, "notes_on_the_results": {"notes": ["At Os the calculation gives a contact hyperfine field of size 100.9 T.", "By Löwdin's projections in the DFT code, Os's d orbitals hold 5.71 electrons, and dxy + dx²−y² − (dxz + dyz)/2 − dz² is 0.00, with z along the axis of Vzz. These counts move charge from anions to cations, so they compare only between sites with like neighbours, and to about 0.03 electron. A positive imbalance makes Vzz more positive, but uneven p orbitals, which aren't counted, often outweigh it.", "The structure's symmetry would allow no gradient at Os, but the magnetic order, or a distortion too slight to be shown, breaks that symmetry.", "The remaining notes are on the crystal's structure and ground state.", "Without a U, the gap in r²SCAN of a compound with moments on an open d shell can be several times too narrow."]}, "run_times": {"this_property": ["r²SCAN single point with electric field gradients (20 atoms, 108 k-points, spin-polarised): 74 s on 4 vCPUs (Intel Xeon).", "r²SCAN single point (20 atoms, 108 k-points, spin-polarised): 94 s on 4 vCPUs (Intel Xeon).", "Together these used 11 vCPU-minutes."]}}